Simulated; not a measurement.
{"formula": "SrPt2", "space_group": "Fd-3m", "property": "surface energy and work function", "of": {"face": "(1 1 0)", "termination": "half a plane of Pt, with SrPt at 1.38 Å beneath it as cut"}, "method": {"name": "r²SCAN on a slab", "program": "dft", "known_error": "In our r²SCAN tests, work functions were 0.2 eV too low on average and up to 0.7 (37 faces of 16 crystals), and five elements' mean surface energies within 21% of measurement; compounds' are untested."}, "notes": ["The surface stress is rough: in our test on one face of a metal, it went from 0.8 to 1.9 N/m with the mesh and the thickness.", "The cut leaves half of one plane on each side, and a face that ends in a whole plane can have very different values.", "The cut breaks 32.4 Sr–Pt (3.24 Å), 13.9 Pt–Pt (2.77 Å) and 4.6 Sr–Sr (3.39 Å) bonds per nm², for the two new faces together.", "The slab is bare and stoichiometric. A learned potential (PET-OMat) chose its cut and starting positions, from which r²SCAN relaxed it. A reconstruction may have been missed, and no other thickness was tried.", "The values leave out spin–orbit coupling."], "values": {"surface_energy_J_per_m2": 1.3, "work_function_eV": 3.71, "tensile_surface_stress_averaged_over_directions_N_per_m": 1.1, "outer_atoms_move_out_from_slab_middle_A": {"Pt": -0.23}}, "structure": {"origin_choice": 2, "cell": {"a": 7.821}, "sites": [["Sr", "8a", 0.125, 0.125, 0.125], ["Pt", "16d", 0.5, 0.5, 0.5]], "relaxed_in": "r²SCAN", "starting_structure": "a calculated one from the Materials Project", "slab": {"atoms": 30, "thickness_A": 13.8, "surface_cell": {"a": 5.53, "b": 7.82, "gamma": 90.0}}}, "ground_state": {"method": "r²SCAN", "program": "dft", "energy_above_hull_meV_per_atom": 0, "magnetic_order": "none"}, "notes_on_the_results": {"notes": ["Another cut of this face gives 1.39 J/m², as the mean of its two sides."]}, "run_times": {"this_property": ["The learned potential PET-OMat, first guess at the structure, which DFT may not use (6 atoms): 7 s on 4 vCPUs (Intel Xeon).", "The learned potential PET-OMat, screening and relaxations of candidate slabs, 3 runs (at most 112 atoms): from 34 s (1 face) to 84 s (7 faces) on 16 vCPUs (AMD EPYC), summing to 2.5 min.", "r²SCAN relaxation in a fixed cell, 2 runs (cell with vacuum, 4 steps): 36 s (18 atoms, 49 k-points) and 2.4 min (48 atoms, 25 k-points) on 4 vCPUs.", "r²SCAN relaxation in a fixed cell, 5 runs (cell with vacuum): from 32 s (24 atoms, 49 k-points, 4 steps) to 90 s (48 atoms, 28 k-points, 4 steps) on 16 vCPUs (AMD EPYC), summing to 4.9 min.", "r²SCAN single point, 6 runs: from 36 s (6 atoms, 1,500 k-points) to 2.6 min (12 atoms, 900 k-points) on 4 vCPUs, summing to 7.5 min.", "r²SCAN single point (36 atoms, 60 k-points, cell with vacuum): 4 s on one H100 GPU.", "r²SCAN single point, 6 runs: from 35 s (24 atoms, 100 k-points, cell with vacuum) to 2.0 min (48 atoms, 50 k-points, cell with vacuum) on 16 vCPUs (AMD EPYC), summing to 7.1 min.", "Together these used 4.6 vCPU-hours and 4 s of an H100.", "These runs were for 7 cuts of its faces together."]}}